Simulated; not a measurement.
{"formula": "Ti5S8", "space_group": "Pm", "property": "relaxed structure and formation energy", "method": {"name": "r²SCAN+rVV10", "program": "dft", "known_error": "On layered crystals in our tests, it missed measured formation enthalpies by 0.08 eV per atom and volumes by 1.9% on average. Its competing phases and elements may have used one too. Put on one zero, their energies agreed within 0.13 meV per atom in nine of ten, but about one magnetic run in fifty ended in another state."}, "notes": ["A learned potential took the relaxation's first steps, and DFT finished it. No distortion of lower symmetry was looked for, except any that an order of spins or orbitals brings, so the crystal may be unstable against one.", "The hull is built from a list of measured and predicted phases of these elements, in the same method. Most of those were relaxed by a learned potential and then loosely by DFT, which in a few left the potential's cell as it was.", "In our tests the cohesive energies of 22 transition metals missed by 0.4 eV per atom on average, and a compound carries its elements' errors in proportion.", "The states at the Fermi level are averaged over about 0.1 eV.", "A label such as Ti1 counts that element's sites, in the structure's order.", "The formation energy is relative to ω-Ti (lower in r²SCAN+rVV10 than its usual form) and orthorhombic S₈.", "Without a U, r²SCAN+rVV10 can turn an insulating sulfide or selenide with moments into a metal, as r²SCAN did GaV₄S₈ in our tests, though most such metals had no gap in HSE06 either.", "r²SCAN+rVV10 can give a metal moments that are too large, or that the real one lacks, and can choose the wrong order."], "structure": {"cell": {"a": 5.927, "b": 3.416, "c": 11.743, "beta": 99.18}, "sites": [["Ti", "1a", 0, 0, 0], ["Ti", "1a", 0.0859, 0, 0.2673], ["Ti", "1a", 0.5053, 0, 0.5077], ["Ti", "1b", 0.4862, 0.5, 0.0019], ["Ti", "1b", 1.0026, 0.5, 0.4997], ["S", "1a", 0.2038, 0, 0.6216], ["S", "1a", 0.3668, 0, 0.1296], ["S", "1a", 0.6228, 0, 0.8857], ["S", "1a", 0.7835, 0, 0.3767], ["S", "1b", 0.122, 0.5, 0.8796], ["S", "1b", 0.3051, 0.5, 0.377], ["S", "1b", 0.7089, 0.5, 0.6257], ["S", "1b", 0.8693, 0.5, 0.1319]], "relaxed_in": "r²SCAN+rVV10", "before_relaxation": {"source": "a calculated one from the Alexandria database", "space_group": "Pm", "cell": {"a": 5.945, "b": 3.415, "c": 12.275, "beta": 98.49}, "sites": [["Ti", "1a", 0, 0, 0], ["Ti", "1a", 0.0771, 0, 0.2559], ["Ti", "1a", 0.4969, 0, 0.487], ["Ti", "1b", 0.4821, 0.5, 0.0006], ["Ti", "1b", 0.9942, 0.5, 0.4797], ["S", "1a", 0.1914, 0, 0.5969], ["S", "1a", 0.3612, 0, 0.1242], ["S", "1a", 0.6245, 0, 0.8898], ["S", "1a", 0.7755, 0, 0.361], ["S", "1b", 0.1225, 0.5, 0.8826], ["S", "1b", 0.2979, 0.5, 0.3599], ["S", "1b", 0.6964, 0.5, 0.6011], ["S", "1b", 0.8643, 0.5, 0.1272]]}}, "values": {"formation_energy_eV_per_atom": -1.594, "energy_above_hull_meV_per_atom": 41, "cohesive_energy_eV_per_atom": 5.38, "band_gap_eV": 0.0, "states_at_fermi_level_per_eV_per_atom": 0.46, "unenhanced_sommerfeld_coefficient_mJ_per_K2_per_mol_of_atoms": 1.1, "density_g_per_cm3": 3.51, "volume_Å3_per_atom": 18.06, "magnetic_order": "antiferromagnetic", "kind_of_order_is_decided_in_this_method": true, "net_moment_μB_per_formula_unit": 0.0, "dimensions_of_bonding": 2, "is_polar": true, "nearest_neighbours_Å": {"Ti–S": 2.37}, "neighbours": {"Ti1 and Ti2": "6 S at 2.37 to 2.54 Å and 1 Ti at 3.10 Å [TiS₆ octahedron, angles 85 to 96°]", "Ti3, Ti4 and Ti5": "6 S at 2.39 to 2.53 Å [TiS₆ octahedron, angles 85 to 93°]", "S1, S3, S5 and S7": "3 Ti at 2.39 to 2.46 Å", "S2": "4 Ti (3 at 2.45 and 1 at 2.50 Å)", "S4": "4 Ti (1 at 2.37, 1 at 2.43 and 2 at 2.47 Å)", "S6": "5 Ti (2 at 2.39 and 3 at 2.47 Å)", "S8": "5 Ti (2 at 2.51, 1 at 2.53 and 2 at 2.54 Å)"}, "lowest_mixture_of_other_formulas": [{"formula": "Ti2S3", "space_group": "Cc", "share_of_atoms": 0.513, "formation_energy_eV_per_atom": -1.67, "structure_is_by_analogy": true}, {"formula": "Ti7S12", "space_group": "P-1", "share_of_atoms": 0.487, "formation_energy_eV_per_atom": -1.599, "structure_is_from": "the Materials Project"}], "energy_above_that_mixture_meV_per_atom": 41}, "notes_on_the_results": {"notes": ["Through its 6 S, each Ti shares a face with 0 to 1 Ti, edges with 5 to 8 Ti, and corners with 0 to 9 Ti (Ti–S–Ti 132 to 174°).", "The strongest bonds, judged by their lengths, form layers, and the shortest contact between those is S–S at 3.54 Å.", "Another structure of this formula, one from the Materials Project in space group C2/m, lies 37 meV per atom below the crystal. That structure has a formation energy of −1.632 eV per atom and 17.9 Å³ per atom, and is listed with 13 atoms in its primitive cell. On its own mesh of k-points, that structure's gap is zero in r²SCAN+rVV10."]}, "run_times": {"relaxation_and_ground_state": ["The learned potential PET-MAD, first guess at the structure, which DFT may not use (13 atoms): 12 s on 4 vCPUs (Intel Xeon).", "r²SCAN+rVV10 single point (13 atoms, 40 k-points, spin-polarised): 26 s on 4 vCPUs (AMD EPYC).", "r²SCAN+rVV10 single point, 32 runs (light settings): from 11 s (13 atoms, 144 k-points) to 64 s (26 atoms, 72 k-points, spin-polarised) on 16 vCPUs (AMD EPYC), summing to 19 min.", "r²SCAN+rVV10 relaxation, 4 runs (spin-polarised): from 63 s (13 atoms, 168 k-points, 8 steps) to 2.3 min (26 atoms, 90 k-points, 6 steps) on 16 vCPUs (AMD EPYC), summing to 7.0 min.", "r²SCAN+rVV10 single point, 8 runs (spin-polarised, light settings): from 98 s (13 atoms, 144 k-points) to 3.8 min (26 atoms, 72 k-points) on 16 vCPUs (AMD EPYC), summing to 22 min.", "r²SCAN+rVV10 single point with band energies (26 atoms, 192 k-points, bands at 168 k-points, spin-polarised): 3.6 min on 16 vCPUs (AMD EPYC).", "Together these used 14 vCPU-hours."]}}